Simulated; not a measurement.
{"formula": "Ca5Mg2In", "space_group": "Pbam", "property": "electric field gradients and quadrupole couplings", "method": {"name": "r²SCAN", "program": "dft", "known_error": "In our tests on 74 crystals, 83 quadrupole couplings of various elements lay typically 10% from the measured ones, and within 25% four times in five, though small ones can be far off."}, "notes": ["The gradients are for atoms at rest. Vzz is the tensor's principal value of largest size. A coupling is the size of eQVzz/h, for the isotope's tabulated quadrupole moment Q (Stone, IAEA, INDC(NDS)-0833, 2021). A site's number counts its element's sites in the structure's order.", "Spin–orbit coupling is left out, which can move the gradients at and beside In. In our tests it moved some heavy elements' by next to nothing, and Bi's in Bi₂Se₃ by over half."], "caution": "Some of these results are doubtful; see the notes after them.", "values": {"sites": {"Ca1": {"Vzz_1e21_V_per_m2": 0.7, "asymmetry": 0.86, "isotope": "43Ca", "quadrupole_coupling_size_MHz": 0.689, "highest_NQR_line_MHz": 0.136}, "Ca2": {"Vzz_1e21_V_per_m2": -1.26, "asymmetry": 0.39, "isotope": "43Ca", "quadrupole_coupling_size_MHz": 1.24, "highest_NQR_line_MHz": 0.262}, "Ca3": {"Vzz_1e21_V_per_m2": 0.54, "asymmetry": 1.0, "isotope": "43Ca", "quadrupole_coupling_size_MHz": 0.535, "highest_NQR_line_MHz": 0.102}, "Mg": {"Vzz_1e21_V_per_m2": 0.3, "asymmetry": 0.24, "isotope": "25Mg", "quadrupole_coupling_size_MHz": 1.46, "highest_NQR_line_MHz": 0.434}, "In": {"Vzz_1e21_V_per_m2": 6.8, "asymmetry": 0.11, "Vzz_axis": "at 50° to its shortest bond (to Ca)", "isotope": "115In", "quadrupole_coupling_size_MHz": 127, "highest_NQR_line_MHz": 21.1}}}, "structure": {"cell": {"a": 7.1, "b": 13.648, "c": 5.503}, "sites": [["Ca", "2a", 0, 0, 0], ["Ca", "4g", 0.1234, 0.2732, 0], ["Ca", "4h", 0.1619, 0.6054, 0.5], ["Mg", "4h", 0.1451, 0.8669, 0.5], ["In", "2c", 0, 0.5, 0]], "relaxed_in": "r²SCAN", "starting_structure": "a calculated one from the Alexandria database"}, "ground_state": {"method": "r²SCAN", "program": "dft", "energy_above_hull_meV_per_atom": 59, "magnetic_order": "none"}, "notes_on_the_results": {"notes": ["Among the atoms of In, Vzz lies along 2 different directions.", "By Löwdin's projections, In's p orbital along the axis of Vzz holds 0.99 electrons, and the two across it 1.06 each on average. These counts move charge from anions to cations, so they compare only between sites with like neighbours, and to about 0.03 electron. In our tests an imbalance of under 0.2 electron followed the gradient poorly.", "At Ca1, Ca2, Ca3 and Mg, a coarser mesh of k-points may change the gradient by up to a quarter, or by 0.04 × 10²¹ V/m² where it is small.", "Where the asymmetry is near 1, Vzz's sign and axis say little."]}, "run_times": {"this_property": ["r²SCAN single point with electric field gradients, 2 runs (16 atoms): 12 s (180 k-points) and 22 s (378 k-points) on 16 vCPUs (AMD EPYC).", "r²SCAN single point (16 atoms, 180 k-points): 19 s on 16 vCPUs (AMD EPYC).", "Together these used 14 vCPU-minutes."]}}